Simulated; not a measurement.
{"formula": "Ba3AgAu2", "space_group": "Cmmm", "property": "plasma frequency and Fermi velocity", "method": {"name": "r²SCAN", "program": "The DFT code and BoltzTraP2 26.3.1", "known_error": "In our tests on 28 metals, its plasma frequencies missed the measured ones by 13% in the median and were mostly too high, most of all in the magnets Fe and FeSn, at 1.7 and 2.6 times the measured."}, "notes": ["BoltzTraP2 interpolated the bands from 456 irreducible k-points. The sums over the Fermi surface are at 300 K, without spin–orbit coupling. The plasma frequency is Drude's, unscreened. All electrons are taken to have one mean free path λ, which isn't calculated. Correlations that make electrons heavier are left out."], "values": {"plasma_frequency_eV": 4.81, "rms_fermi_velocity_1e5_m_per_s": 5.82, "resistivity_times_mean_free_path_1e-16_ohm_m2": 13.1, "lowest_plasma_frequency_eV": 4.35, "highest_plasma_frequency_eV": 5.04, "resistivity_times_mean_free_path_along_best_axis_1e-16_ohm_m2": 11.8, "resistivity_times_mean_free_path_along_worst_axis_1e-16_ohm_m2": 16.5}, "structure": {"cell": {"a": 5.675, "b": 17.011, "c": 4.011}, "sites": [["Ba", "2a", 0, 0, 0], ["Ba", "4i", 0, 0.3284, 0], ["Ag", "2c", 0.5, 0, 0.5], ["Au", "4j", 0, 0.1626, 0.5]], "relaxed_in": "r²SCAN", "starting_structure": "a calculated one from the Alexandria database"}, "ground_state": {"method": "r²SCAN", "program": "dft", "energy_above_hull_meV_per_atom": 33, "magnetic_order": "none"}, "notes_on_the_results": {"notes": ["The plasma frequency is 5.04 eV along c, 5.00 along a and 4.35 along b, with a root mean square of 4.81. On their own k-mesh, these sums have 0.84 states per eV and atom at the Fermi level.", "The resistivity times λ is 11.8 × 10⁻¹⁶ Ω m² along a, 11.9 along c and 16.5 along b, with a harmonic mean of 13.1."]}, "run_times": {"this_property": ["r²SCAN single point with band energies (6 atoms, 240 k-points, bands at 79 k-points): 22 s on 4 vCPUs (AMD EPYC).", "r²SCAN single point with band energies, 4 runs (6 atoms, 240 k-points): from 9 s (bands at 190 k-points) to 13 s (bands at 320 k-points) on 16 vCPUs (AMD EPYC), summing to 44 s.", "BoltzTraP2, band interpolation and Boltzmann transport, 3 runs (6 atoms, 5 bands): from 5 s (79 irreducible k-points) to 6 s (456 irreducible k-points) on 4 vCPUs (Intel Xeon), summing to 17 s.", "Together these used 14 vCPU-minutes."]}}